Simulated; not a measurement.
{"series": "Zr(CH3O)*, on the clean faces of conductors", "what_changes": "the face", "about": "These values are gathered from the members' own records, and the series may have further members that aren't given here. A pair of members is compared in the methods that have both. The methods disagree on it if two put it in opposite orders, each by more than any stated margin, and it's otherwise too close to tell if one is within that margin. Signs are counted likewise. A percentage is null where the mean size is within the margin. Agreement between methods doesn't show that they're right.", "quantities": [{"quantity": "the energy of Zr(solid) + CH4(g) + H2O(g) → Zr(CH3O)* + 1.5 H2(g), in eV", "methods_and_checks": ["Plane-wave PAW DFT. rev-vdW-DF2 made the structures and vibrations, from starts that learned potentials proposed, and r²SCAN+rVV10, optB88-vdW and RPBE are single points on those structures. optB88-vdW is close kin to rev-vdW-DF2, so their agreement shows little, and RPBE has no dispersion, so it binds large fragments too weakly. A star marks what is adsorbed. Each fragment is alone in its cell on a clean face, where a film that grows is crowded and rough. Energies are electronic, with no zero-point energy unless they say so. Against 9 binding energies of H, O and small molecules on Ru, Rh and Ir, derived from measurements, the mean absolute error was 0.33 eV (29% of the mean size) in rev-vdW-DF2, 0.49 (43%) in r²SCAN+rVV10, 0.33 (29%) in optB88-vdW and 0.29 (25%) in RPBE. In rev-vdW-DF2, all of them were too strong. RPBE's error is mostly that of NH₃ and two alkanes, which it binds too weakly or not at all. In rev-vdW-DF2, 7 differences between them of over 0.2 eV (0.61 on average) were 25% off, and 100% had the right sign. So rev-vdW-DF2 missed our pass mark (0.2 eV and 25%, with differences under 50% off and 85% right in sign). Trends between faces are barely tested. No measured case had a halogen, a precursor or a large ligand, or was on Mo or a compound. In all 26 whole reactions that were checked against tabulated enthalpies (of metal halides, carbonyls and RuO₄), all four methods put the way from the gaseous precursor to the film too far uphill, by a mean 1.6 to 1.9 eV a molecule (47% to 57% of the mean size). Their spread doesn't show this error, and how it's shared among the steps is unknown."], "members": [{"member": "D0₂₃-ZrAl₃(110)", "rev-vdW-DF2": -0.57, "r²SCAN+rVV10": -0.63, "optB88-vdW": -0.67, "RPBE": -0.4}, {"member": "ZrSi₂(021)", "rev-vdW-DF2": -1.36, "r²SCAN+rVV10": -1.43, "optB88-vdW": -1.42, "RPBE": -0.99}], "agreement": {"margin": 0.05, "all methods but RPBE": {"on_each_member's_sign": {"agree": 2, "disagree": 0}, "on_each_pair's_order": {"agree": 1, "disagree": 0}}, "all methods": {"on_each_member's_sign": {"agree": 2, "disagree": 0}, "on_each_pair's_order": {"agree": 1, "disagree": 0}}, "r²SCAN+rVV10 against rev-vdW-DF2": {"on_each_member's_sign": {"agree": 2, "disagree": 0}, "on_each_pair's_order": {"agree": 1, "disagree": 0}, "mean_difference": -0.065, "mean_absolute_difference_as_percent_of_the_mean_size": 6.7, "mean_absolute_difference_in_changes_between_members_as_percent_of_their_mean_size": 1.3}, "optB88-vdW against rev-vdW-DF2": {"on_each_member's_sign": {"agree": 2, "disagree": 0}, "on_each_pair's_order": {"agree": 1, "disagree": 0}, "mean_difference": -0.08, "mean_absolute_difference_as_percent_of_the_mean_size": 8.3, "mean_absolute_difference_in_changes_between_members_as_percent_of_their_mean_size": 5.1}, "RPBE against rev-vdW-DF2": {"on_each_member's_sign": {"agree": 2, "disagree": 0}, "on_each_pair's_order": {"agree": 1, "disagree": 0}, "mean_difference": 0.27, "mean_absolute_difference_as_percent_of_the_mean_size": 28.0, "mean_absolute_difference_in_changes_between_members_as_percent_of_their_mean_size": 25.3}}}]}